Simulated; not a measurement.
{"formula": "C6O3N6", "space_group": "P6_3/m", "property": "electric field gradients and quadrupole couplings", "method": {"name": "r²SCAN+rVV10", "program": "dft", "known_error": "In our tests on 74 crystals, 83 quadrupole couplings of various elements lay typically 10% from the measured ones, and within 25% four times in five, though small ones can be far off."}, "notes": ["The gradients are for atoms at rest. Vzz is the tensor's principal value of largest size. A coupling is the size of eQVzz/h, for the isotope's tabulated quadrupole moment Q (Stone, IAEA, INDC(NDS)-0833, 2021). A site's number counts its element's sites in the structure's order.", "The remaining notes are on the crystal's structure and ground state.", "In a crystal of molecules, the gap in r²SCAN+rVV10 was typically 35 to 45% narrower than by G₀W₀ in our tests."], "values": {"sites": {"C1": {"Vzz_1e21_V_per_m2": 3.11, "asymmetry": 0.12}, "C2": {"Vzz_1e21_V_per_m2": 4.39, "asymmetry": 0.42}, "O": {"Vzz_1e21_V_per_m2": -15.4, "asymmetry": 0.19, "isotope": "17O", "quadrupole_coupling_size_MHz": 9.56, "highest_NQR_line_MHz": 2.85}, "N1": {"Vzz_1e21_V_per_m2": -1.78, "asymmetry": 0.6, "Vzz_axis": "at right angles to c (towards a neighbouring N)", "isotope": "14N", "quadrupole_coupling_size_MHz": 0.88, "highest_NQR_line_MHz": 0.792}, "N2": {"Vzz_1e21_V_per_m2": 8.89, "asymmetry": 0.3, "Vzz_axis": "at right angles to c", "isotope": "14N", "quadrupole_coupling_size_MHz": 4.39, "highest_NQR_line_MHz": 3.63}}}, "structure": {"cell": {"a": 9.053, "c": 5.342}, "sites": [["C", "6h", 0.1486, 0.5279, 0.25], ["C", "6h", 0.2044, 0.7095, 0.25], ["O", "6h", -0.0017, 0.4148, 0.25], ["N", "6h", 0.0835, 0.7497, 0.25], ["N", "6h", 0.2156, 0.1968, 0.25]], "relaxed_in": "r²SCAN+rVV10", "starting_structure": "a measured one from the Crystallography Open Database"}, "ground_state": {"method": "r²SCAN+rVV10", "program": "dft", "energy_above_hull_meV_per_atom": 507, "magnetic_order": "none"}, "notes_on_the_results": {"notes": ["By Löwdin's projections, N1's p orbital along the axis of Vzz holds 1.17 electrons, and the two across it 1.17 each on average; N2's p orbital along the axis of Vzz holds 0.87 electrons, and the two across it 1.24 each on average. These counts move charge from anions to cations, so they compare only between sites with like neighbours, and to about 0.03 electron. In our tests such counts followed large changes of a gradient, but not always those of about 10%."]}, "run_times": {"this_property": ["r²SCAN+rVV10 single point with electric field gradients (30 atoms, 112 k-points): 13 s on 16 vCPUs (Intel Xeon).", "r²SCAN+rVV10 single point (30 atoms, 112 k-points): 10 s on 16 vCPUs (Intel Xeon).", "Together these used 6.1 vCPU-minutes."]}}